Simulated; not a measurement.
{"formula": "Mg13Ga2", "space_group": "P-1", "property": "relaxed structure and formation energy", "method": {"name": "r²SCAN", "program": "dft", "known_error": "On alloys and other crystals with few anions or none in our tests, it missed measured formation enthalpies by 0.05 eV per atom and volumes by 1.5% on average. Its competing phases and elements may have used any of our builds. Put on one zero, their energies agreed within 0.13 meV per atom in nine of ten, but about one magnetic run in fifty ended in another state."}, "notes": ["DFT took every step of the relaxation. No distortion of lower symmetry was looked for, except any that an order of spins or orbitals brings, so the crystal may be unstable against one.", "The hull is built from a list of measured and predicted phases of these elements, in the same method. Most of those were relaxed by a learned potential and then loosely by DFT, which in a few left the potential's cell as it was.", "The states at the Fermi level are averaged over about 0.1 eV.", "A label such as Mg1 counts that element's sites, in the structure's order.", "The formation energy is relative to hcp Mg and α-Ga.", "Our list of phases has no other structure of this formula, so none was compared."], "caution": "Some of these results are doubtful; see the notes after them.", "structure": {"cell": {"a": 5.984, "b": 7.318, "c": 8.276, "alpha": 66.84, "beta": 86.04, "gamma": 81.1}, "sites": [["Mg", "1a", 0, 0, 0], ["Mg", "2i", 0.0518, 0.5006, 0.689], ["Mg", "2i", 0.2258, 0.9868, 0.6106], ["Mg", "2i", 0.2552, 0.1751, 0.201], ["Mg", "2i", 0.2587, 0.6128, 0.9634], ["Mg", "2i", 0.4464, 0.3876, 0.3951], ["Mg", "2i", 0.4517, 0.1916, 0.8459], ["Ga", "2i", 0.1787, 0.7757, 0.3678]], "relaxed_in": "r²SCAN", "before_relaxation": {"source": "a calculated one from the Alexandria database", "space_group": "P-1", "cell": {"a": 5.988, "b": 7.441, "c": 8.29, "alpha": 66.89, "beta": 86.82, "gamma": 80.64}, "sites": [["Mg", "1a", 0, 0, 0], ["Mg", "2i", 0.0524, 0.504, 0.6902], ["Mg", "2i", 0.2332, 0.9864, 0.6072], ["Mg", "2i", 0.254, 0.1781, 0.1965], ["Mg", "2i", 0.2589, 0.6165, 0.9663], ["Mg", "2i", 0.4472, 0.3897, 0.3922], ["Mg", "2i", 0.4491, 0.1876, 0.8434], ["Ga", "2i", 0.1734, 0.777, 0.3647]]}}, "values": {"formation_energy_eV_per_atom": -0.006, "energy_above_hull_meV_per_atom": 60, "cohesive_energy_eV_per_atom": 1.87, "band_gap_eV": 0.0, "states_at_fermi_level_per_eV_per_atom": 0.36, "unenhanced_sommerfeld_coefficient_mJ_per_K2_per_mol_of_atoms": 0.85, "density_g_per_cm3": 2.3, "volume_Å3_per_atom": 21.94, "magnetic_order": "none", "dimensions_of_bonding": 3, "is_polar": false, "nearest_neighbours_Å": {"Mg–Ga": 2.71, "Mg–Mg": 2.96}, "neighbours": {"Mg1": "2 Ga at 3.01 Å and 12 Mg at 3.06 to 3.60 Å", "Mg2": "2 Ga at 2.77 and 2.81 Å and 10 Mg at 3.00 to 3.66 Å", "Mg3": "2 Ga at 2.79 and 3.03 Å and 9 Mg at 3.11 to 3.44 Å", "Mg4 and Mg7": "1 Ga at 2.71 to 2.80 Å and 11 Mg at 2.96 to 3.59 Å", "Mg5": "13 Mg at 3.03 to 3.63 Å", "Mg6": "2 Ga at 2.87 and 2.97 Å and 11 Mg at 2.98 to 3.52 Å", "Ga": "9 Mg at 2.71 to 3.03 Å"}, "lowest_mixture_of_other_formulas": [{"formula": "Mg", "share_of_atoms": 0.533}, {"formula": "Mg5Ga2", "space_group": "Ibam", "share_of_atoms": 0.467, "formation_energy_eV_per_atom": -0.142, "structure_is_from": "the Materials Project"}], "energy_above_that_mixture_meV_per_atom": 60, "lower_form_from_a_second_start": {"space_group": "P-1", "cell": {"a": 6.446, "b": 7.691, "c": 7.32, "alpha": 67.28, "beta": 83.48, "gamma": 74.42}, "sites": [["Mg", "1a", 0, 0, 0], ["Mg", "2i", 0.0666, 0.4023, 0.722], ["Mg", "2i", 0.3075, 0.9879, 0.6617], ["Mg", "2i", 0.1843, 0.1784, 0.2272], ["Mg", "2i", 0.2603, 0.5828, 0.9466], ["Mg", "2i", 0.416, 0.3907, 0.401], ["Mg", "2i", 0.5323, 0.1985, 0.866], ["Ga", "2i", 0.1445, 0.7766, 0.4589]]}}, "notes_on_the_results": {"notes": ["Started from a learned potential's guess instead, DFT relaxes the crystal into another form, with space group P-1 and 21.50 Å³ per atom, which is 12 meV per atom lower, and which the energy above the hull doesn't count.", "Neighbours in that form: Mg1 has 10 Mg at 3.01 to 3.35 Å and 2 Ga at 3.24 Å [distorted cuboctahedron]. Mg2 and Mg6 have 2 Ga at 2.88 to 3.17 Å and 10 Mg at 3.04 to 3.50 Å. Mg3 and Mg4 have 10 Mg at 3.01 to 3.50 Å and 2 Ga at 2.96 to 3.01 Å. Mg5 has 11 Mg at 3.04 to 3.35 Å and 1 Ga at 3.38 Å. Mg7 has 1 Ga at 2.96 Å and 11 Mg at 3.04 to 3.36 Å [cuboctahedron]. Ga has 11 Mg at 2.88 to 3.38 Å. The shortest Ga–Ga distance is 3.68 Å.", "The other values and the later notes are of the crystal, and not of that form.", "The relaxed crystal is itself among the listed phases, one from Alexandria.", "No moments survive from a start with parallel spins."]}, "run_times": {"relaxation_and_ground_state": ["The learned potential PET-MAD, first guess at the structure, which DFT may not use (15 atoms): 22 s on 4 vCPUs (AMD EPYC).", "r²SCAN single point, 8 runs (15 atoms): from 4 s (112 k-points, light settings) to 17 s (120 k-points, spin-polarised, light settings) on 16 vCPUs (AMD EPYC), summing to 96 s.", "r²SCAN relaxation, 5 runs (15 atoms): from 9 s (45 k-points, 5 steps) to 49 s (280 k-points, 7 steps) on 16 vCPUs (AMD EPYC), summing to 2.2 min.", "r²SCAN single point with band energies (15 atoms, 150 k-points, bands at 370 k-points): 19 s on 16 vCPUs (AMD EPYC).", "Together these used 67 vCPU-minutes."]}}